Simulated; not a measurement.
{"formula": "ZnPtF6", "space_group": "R-3", "property": "point defect", "of": {"defect": "Cl on F's site"}, "method": {"name": "r²SCAN supercell at one k-point, searched from several starting structures in PBEsol, corrected for its size, and set against HSE06's band edges", "program": "VASP 6.6.1, with our DFT code for the band edges and the permittivity, and pydefect 0.10.1 for the correction", "known_error": "This sort of defect wasn't checked systematically, but donors' levels deeper than 0.1 eV were 0.4 eV from measured ones on average, and anion vacancies' 0.6 eV; formation energies were 0.5 eV off for Schottky and Frenkel pairs, nearly all in halides, and a like calculation of neutral oxygen vacancies was 0.8 eV off."}, "notes": ["Charges from +2 to −2 were calculated, in a supercell of 64 atoms whose images lie 9.9 Å apart. There, at one k-point, VASP relaxed 13 defect structures with PBEsol, and then, with r²SCAN, the best at each charge that the defect held. A relaxation stops, often at its first step in the second functional, once it is predicted to gain under 4 meV more in the first or 8 meV in the second, and that gain is counted. One that runs out of steps may have up to 50 meV left. The size correction (after Kumagai and Oba) uses a static permittivity of 5.3 to 6.1 by axis.", "The band edges are HSE06's, by our DFT code, 4.4 eV apart. Aligned by the mean electrostatic potential, HSE06's valence-band top lies 1.16 eV below r²SCAN's, and its conduction-band bottom 0.57 eV above r²SCAN's, whose gap is 2.62 eV with the supercell's settings. These values leave out spin–orbit coupling, which narrows the ground state's gap by 0.11 eV. Unless it is said below, a deep level stays put while those edges move, so its depth changes by that edge's shift.", "An electron that might trap itself beside it wasn't sought. Only the nearest neighbours are listed, so longer bonds may be left out.", "The remaining notes are on the crystal's structure and ground state.", "In our tests on compounds of Rh, Ir, Pd, Pt or Au with oxygen or a halogen, the gap in r²SCAN was typically 30 to 50% narrower than HSE06's, which may itself be too wide.", "With spin–orbit coupling a gap in r²SCAN is usually too narrow, so it needn't be nearer the real one than the gap without."], "caution": "Some of these results are doubtful; see the notes after them.", "structure": {"cell": {"a": 4.971, "c": 13.79}, "sites": [["Zn", "3a", 0, 0, 0], ["Pt", "3b", 0, 0, 0.5], ["F", "18f", 0.0084, 0.3556, 0.2488]], "relaxed_in": "r²SCAN", "starting_structure": "a measured one from the Crystallography Open Database"}, "values": {"stable_charges": null, "transition_levels": null, "formation_energy_with_fermi_level_at_valence_band_top_eV": null, "formation_energy_with_fermi_level_in_mid_gap_eV": null}, "ground_state": {"method": "r²SCAN", "program": "our DFT code", "energy_above_hull_meV_per_atom": 0, "magnetic_order": "none"}, "notes_on_the_results": {"notes": ["The defect's levels aren't settled, since at a charge of −2 a run didn't finish or didn't settle.", "The study goes on without counting those runs of the defect, so none of the numbers below is settled. That leaves no calculated state at a charge of −2, though one there may be stable. It may lie far lower, so any formation energy below may be far too high, and any charge beyond those that were calculated is a guess. As the Fermi level rises through the gap, the defect's charge goes from +1 to 0. (+1/0) lies 0.74 eV above the valence-band top and 3.62 eV below the conduction-band bottom: its hole traps itself on and around one Cl (one with 1 Pt and 1 Zn neighbours). That comes from the closed shell's own orbital, counted from the band edge, which avoids the self-interaction that spreads such a carrier. This level moves with that edge, so HSE06's shift is no part of its depth.", "At a charge of 0, it has 1 Pt at 2.22 Å and 1 Zn at 2.28 Å, where F had 1 Pt at 1.95 Å and 1 Zn at 2.02 Å, and lies 0.3 Å off the site. At a charge of +1 the defect has the trapped hole. 40% of its orbital is on one Cl, with 35% on one Pt nearby. The Cl's bond to Pt, of 2.22 Å, shortens by 0.05 Å, and its bond to Zn, of 2.28 Å, lengthens by 0.18 Å.", "Formation energy, not settled: 1.19 eV with the Fermi level in mid-gap (0.44 eV at the valence-band top and 1.19 eV at the conduction-band bottom), under the conditions of growth that favour the defect most, with chemical potentials, counted from the elements at 0 K, of −1.20 eV for Cl and −1.97 eV for F, in equilibrium with Cl₂ gas at 1000 K and 1 bar, elemental Pt and solid ZnF₂ from the Materials Project.", "At a charge of +1 the defect can capture an electron from the conduction-band bottom, which frees 3.62 eV. Its luminescence isn't settled, since its levels aren't, so these numbers are only for information. The atoms then move, by 2.4 amu^½ Å in mass-weighted distance, and give 0.66 eV to phonons, so the emission peaks at 2.95 eV. Of that relaxation, 0.31 eV is the correction for the cell's size, mostly for the ions' polarisation beyond it. The motion and its forces are only those within the cell. By the forces that set off that motion, the phonons' mean energy is 45 meV, and so the Huang–Rhys factor is 15. That makes the band 0.41 eV wide at half its height in the cold, and 0.49 eV at 300 K. The two states' parabolas cross 3.3 eV up, which is the classical barrier to capture without light. Any error in HSE06's gap passes into these energies.", "At a charge of −2 at least one starting structure didn't settle, or rearranged the whole cell, and is left out."]}, "run_times": {"this_property": ["Our DFT code, r²SCAN single point (8 atoms, 98 k-points): 3 s on 4 vCPUs (Intel Xeon).", "Our DFT code, HSE06 single point with band energies (8 atoms, 98 k-points, bands at 1 k-point): 16 s on 16 vCPUs (Intel Xeon).", "Our DFT code, r²SCAN single point with band energies (8 atoms, 6×6×6 k-mesh, bands at 4 k-points): 5 s on 4 vCPUs (Intel Xeon).", "Our DFT code, r²SCAN DFPT Γ-point phonons, permittivity and Born charges with their ground state (8 atoms, 196 k-points): 1.9 min on 16 vCPUs (Intel Xeon).", "pydefect, finite-size charge corrections, 18 runs: 2 to 3 s each on 4 vCPUs (AMD EPYC), summing to 37 s.", "Its runs, timed or not, include those on the perfect crystal, and any on an element, but not those behind its hull of competing phases."]}}